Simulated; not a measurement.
{"property": "core-level binding energies and their shifts (XPS)", "surface": "β-Si₃N₄(0001) with 6.0 NH₂ and 6.0 NH per nm²", "species": "HfCp(NMe2)3 ((cyclopentadienyl)tris(dimethylamido)hafnium), adsorbed whole. No atom of it is within bonding distance of the surface. It accepts 3 hydrogen bonds.", "structure_from": "r²SCAN+rVV10 in our DFT code relaxed it, after a search with a learned potential. It's the lowest structure found in which the adsorbate stays whole, and its reactions, which may lead lower, weren't searched for. In that functional it lies at -0.89 eV from the clean slab and the free adsorbate.", "series": ["Core levels after adsorption of compounds of Hf on β-Si₃N₄(0001) with 6.0 NH₂ and 6.0 NH per nm², changing the ligands", "Core levels after adsorption of HfCp(NMe2)3 on NHx-ended nitrides, changing the nitride", "Core levels after adsorption of HfCp(NMe2)3 on the metals, nitrides and oxides that meet in selective deposition, changing the surface", "Core levels after adsorption of HfCp(NMe2)3 on β-Si₃N₄(0001), changing how the surface is ended"], "slab": "The slab was cut from the bulk crystal, with five atomic planes. Its lowest layers are held at the bulk's places, and their cut bonds are capped with H. Its top was annealed with the learned potential PET-MAD-S 1.6, and r²SCAN+rVV10 then chose among several forms. Here its cell has 45 Si, 72 N, 68 H, Hf and 11 C in all, on 1.50 nm², which makes 0.67 of the added species per nm². The crystal's own narrow channels run straight through the slab, to its held back.", "definition": "A binding energy is the energy that takes one electron out of that atom's core shell, with the other electrons relaxed and the nuclei held, as in the main line of an X-ray photoelectron spectrum (XPS). It counts from the clean face's vacuum level, with the substrate's own lines held where they are on the clean face, as spectra are aligned in practice. A measured spectrum counts from the sample's Fermi level, and so lies several eV lower, so it's the distances between the lines here, the substrate's included, that compare with one. A shift is this line less the other, so that a positive one is a higher binding energy. Its initial-state part is the change in the depth of the shell's Kohn–Sham level without a hole, and its final-state part is the rest, which is negative where the hole is better screened. Satellites, multiplets and vibrations are left out.", "method": "Plane-wave PAW DFT in VASP 6.6.1, in r²SCAN, HSE06 and PBEsol, all on that one structure, with a cutoff of 450 eV, real-space projectors, Gaussian smearing of 0.05 eV, the Γ point, and the Coulomb kernel cut off across the vacuum. The PAW files are Si_GW, N_GW, H, Hf_sv_GW and C. Each energy is the difference of two self-consistent total energies, with and without the hole (ΔSCF). The hole is spherical and has no spin, and the rest of the core is frozen. The runs have no spin. The electron leaves the slab. Our own classical correction turns the thin slab, with a hole in every cell, into a thick solid with one hole. It treats the hole as a charge in a layered dielectric (after Komsa and Pasquarello, Phys. Rev. Lett. 110, 095505, 2013), whose permittivity is the slab's own answer to a field in r²SCAN. With a hole the bands' fillings are held, with few or no empty bands, so VASP's warnings of too few bands and of their order are expected. The energy is minimised until a step gains under 3 meV, or for at most 16 steps (twice, if those still gain over 30), in PBEsol from the ground state's orbitals, and then in each other functional from the last one's. That aims at the state which grows out of the ground state, though where the hole pulls an empty level down, electrons can drift into it. Charges are Bader's, from critic2, and count the hole's own. They're only a rough guide to a shift, since a hole makes its atom's basin swell, and the border between two atoms of one element moves easily. So a species' gain of Bader electrons overstates what the hole draws from the slab, most of all where its atom is bonded to the surface. A bond here is a distance within about 0.4 Å of the sum of two covalent radii.", "scale": "The calculation gives only differences, so each functional is made to match one measured line of each element, which no shift depends on: Hf 4f7/2 at 14.2 eV from the Fermi level in hafnium (as given by the X-Ray Data Booklet), with HSE06 made to match r²SCAN on HfCl4 gas instead; N 1s at 405.52 eV in NH3 gas (as given by Jana and Herbert, 2023); C 1s at 290.84 eV in CH4 gas (as given by Wang and Chong, 2025); Si 2p3/2 at 107.1 eV in SiH4 gas (our estimate from the 107.3 eV that Ozaki et al., 2016 give for Si 2p, which we take for the doublet's centre). ", "known_errors": "Our lab check was on OH, water and small molecules on oxides, half of them on TiO₂. r²SCAN missed 14 measured shifts between two lines of one element in one sample by 0.30 eV on average, or 11% of their mean size (HSE06 by 0.31 eV and PBEsol by 0.29 eV), and by 1.1 at most, and had the right sign in 14 of the 14 of 0.2 eV or more. It missed 4 distances between lines of unlike elements by 0.34 eV on average, or 0.16% (HSE06 by 0.26 eV and PBEsol by 0.53 eV), and by 0.5 at most. That met our own marks. It had no case like this one, with such a species on this sort of substrate, so these values' errors may be larger. A transition metal's own line in a compound is less sure: r²SCAN missed 6 measured shifts of Ti, Cr, Fe and Co between gases by 0.45 eV on average, or 18% (HSE06 by 0.30 eV). The scale of Hf is set in a metallic crystal, and carries over to other materials less well. On such scales r²SCAN's binding energies of gases were off from measurements by -0.1 to +0.1 eV for Sn, -1.2 to -0.3 eV for Ti, -1.1 to -0.3 eV for Cr, +0.3 to +0.4 eV for Fe and +0.2 to +0.9 eV for Co (at most 0.3%), and no other element was tested. A distance between such a line and another element's has that error too, and shifts between like compounds should be surer. On the molecules by which we chose the PAW files, r²SCAN's shifts differed on average from those of all-electron PySCF, whose whole core relaxes, by 0.04 eV for Hf (2%; 3 molecules; 0.25 eV in the final-state part alone), 0.04 eV for N (1%; 8 molecules; 0.02 eV in the final-state part alone), 0.05 eV for C (1%; 10 molecules; 0.03 eV in the final-state part alone) and 0.18 eV for Si (7%; 6 molecules; 0.11 eV in the final-state part alone). In tests on a few insulators and semiconductors, a line moved by 0.03 eV on average and 0.16 at most with the holes twice as far apart, at the same coverage (21 holes, in PBEsol); by 0.03 eV on average and 0.10 at most with a thicker slab (9 holes, in PBEsol); by 0.01 eV on average and 0.08 at most with a finer k-mesh (15 holes, in PBEsol); by 0.03 eV on average and 0.13 at most with a cutoff of 600 eV and exact projectors (9 holes, in r²SCAN). Between our thin slabs of one compound, the distance of the substrate's own lines from each other varies by up to about 0.4 eV (0.7 in SrTiO₃). No shift of a surface species from a free molecule was checked against measurements, and such a one also has the error of the face's vacuum level. The lines are for this coverage, and include the field of the species in the other cells. In three PBEsol tests outside metals, a quarter of the coverage moved a line by 0.14 to 0.37 eV, or 14 to 27% of the species' change to the vacuum level. A line also depends on its structure: bonds 0.02 Å shorter moved one molecule's Hf 4f by 0.22 eV.", "substrate": {"about": "Its own lines are of a hole on one atom near the clean slab's middle, which is only 4 Å under its outermost atoms, moved by their initial-state shifts to the mean of that element's atoms there.", "binding_energy_eV": {"Si 2p3/2": {"r²SCAN": 104.67, "HSE06": 104.68, "PBEsol": 104.55}, "N 1s": {"r²SCAN": 400.42, "HSE06": 400.44, "PBEsol": 400.55}}, "standard_deviation_of_those_atoms'_levels_in_r²SCAN_eV": {"Si": 0.05, "N": 0.1}, "electronic_permittivity_in_the_slab's_middle_in_r²SCAN": 4.0, "change_of_the_vacuum_level_from_the_clean_face's_in_r²SCAN_eV": -0.07}, "lines": [{"line": "Hf 4f7/2", "atom": "Hf1", "which_is": "Hf in HfCp(NMe2)3 (which has no bond to the surface), bonded to 3 N and 5 C", "atoms_like_it_with_itself": 1, "bond_lengths_ang": {"N": [2.04, 2.04, 2.05], "C": [2.55, 2.55, 2.55, 2.55, 2.56]}, "height_over_the_clean_face's_outermost_heavy_atom_ang": 3.8, "binding_energy_eV": {"r²SCAN": 19.94, "HSE06": 19.91, "PBEsol": 19.63}, "shifts": [{"from": "free HfCp(NMe2)3's Hf bonded to 3 N and 5 C", "eV": {"r²SCAN": -0.5, "HSE06": -0.48, "PBEsol": -0.54}, "initial-state_part_in_r²SCAN_eV": 0.24, "final-state_part_in_r²SCAN_eV": -0.74}], "in_r²SCAN": {"bader_charge_without_and_with_the_hole_e": [2.27, 2.21], "species'_gain_of_bader_electrons_with_the_hole": 0.06, "correction_for_the_hole's_images_already_included_eV": 2.67}}, {"line": "N 1s", "atom": "N2", "which_is": "N in HfCp(NMe2)3 (which has no bond to the surface), bonded to 2 C and Hf", "atoms_like_it_with_itself": 3, "bond_lengths_ang": {"C": [1.45, 1.45], "Hf": [2.04]}, "hydrogen_bonds": ["accepted from N, 2.32 Å from the H"], "height_over_the_clean_face's_outermost_heavy_atom_ang": 3.0, "binding_energy_eV": {"r²SCAN": 402.31, "HSE06": 402.34, "PBEsol": 402.47}, "shifts": [{"from": "the substrate's own line", "eV": {"r²SCAN": 1.89, "HSE06": 1.9, "PBEsol": 1.92}, "initial-state_part_in_r²SCAN_eV": 1.6, "final-state_part_in_r²SCAN_eV": 0.29}, {"from": "free HfCp(NMe2)3's N bonded to 2 C and Hf (the mean of 3 such atoms, at 402.88 eV in r²SCAN, which lie from 402.71 to 402.98)", "eV": {"r²SCAN": -0.57, "HSE06": -0.53, "PBEsol": -0.61}, "initial-state_part_in_r²SCAN_eV": 0.26, "final-state_part_in_r²SCAN_eV": -0.83}], "in_r²SCAN": {"bader_charge_without_and_with_the_hole_e": [-1.29, -1.2], "species'_gain_of_bader_electrons_with_the_hole": 0.06, "correction_for_the_hole's_images_already_included_eV": 2.62}}, {"line": "C 1s", "atom": "C3", "which_is": "C in HfCp(NMe2)3 (which has no bond to the surface), bonded to 3 H and N", "atoms_like_it_with_itself": 6, "bond_lengths_ang": {"H": [1.09, 1.1, 1.1], "N": [1.45]}, "height_over_the_clean_face's_outermost_heavy_atom_ang": 2.5, "binding_energy_eV": {"r²SCAN": 289.82, "HSE06": 289.84, "PBEsol": 289.75}, "shifts": [{"from": "free HfCp(NMe2)3's C bonded to 3 H and N", "eV": {"r²SCAN": -0.93, "HSE06": -0.92, "PBEsol": -0.98}, "initial-state_part_in_r²SCAN_eV": -0.03, "final-state_part_in_r²SCAN_eV": -0.9}], "in_r²SCAN": {"bader_charge_without_and_with_the_hole_e": [0.36, -0.74], "species'_gain_of_bader_electrons_with_the_hole": 0.06, "range_of_the_like_atoms'_initial-state_shifts_from_this_one_eV": [-0.01, 0.29], "correction_for_the_hole's_images_already_included_eV": 2.55}}, {"line": "C 1s", "atom": "C4", "which_is": "C in HfCp(NMe2)3 (which has no bond to the surface), bonded to H, 2 C and Hf", "atoms_like_it_with_itself": 5, "bond_lengths_ang": {"H": [1.08], "C": [1.41, 1.42], "Hf": [2.55]}, "height_over_the_clean_face's_outermost_heavy_atom_ang": 6.1, "binding_energy_eV": {"r²SCAN": 289.38, "HSE06": 289.5, "PBEsol": 289.39}, "shifts": [{"from": "free HfCp(NMe2)3's C bonded to H, 2 C and Hf", "eV": {"r²SCAN": -0.55, "HSE06": -0.53, "PBEsol": -0.59}, "initial-state_part_in_r²SCAN_eV": 0.09, "final-state_part_in_r²SCAN_eV": -0.64}], "in_r²SCAN": {"bader_charge_without_and_with_the_hole_e": [-0.18, -1.27], "species'_gain_of_bader_electrons_with_the_hole": 0.05, "range_of_the_like_atoms'_initial-state_shifts_from_this_one_eV": [-0.04, 0.03], "correction_for_the_hole's_images_already_included_eV": 2.83}}], "agreement_of_the_functionals": {"shifts_whose_sign_they_agree_on": 5, "shifts_whose_sign_they_disagree_on": 0, "their_mean_span": "0.06 eV, or 6% of the shifts' mean size"}, "clean_face's_top_atoms'_binding_energies_in_r²SCAN_eV": ["N bonded to 2 H and Si, 0.0 Å deep: 402.16", "N bonded to H and 2 Si, 1.5 Å deep: 400.95", "N bonded to 3 Si, 1.2 Å deep: 400.59", "N bonded to 3 Si, 2.9 Å deep: 400.64"], "structure": {"about": "In Å, with z along the outward normal. The atoms with lines are numbered, and the rest of the species and the slab's nearest atoms follow.", "cell_ang": [[13.158, 0.0, 0.0], [-6.579, 11.395, 0.0], [0.0, 0.0, 25.0]], "atoms": ["Hf1 0.00 0.00 0.00", "N2 0.79 -1.69 -0.83", "C3 -2.66 -0.91 -1.37", "C4 -0.05 1.17 2.26", "C 0.81 -0.95 2.23", "C -0.60 -1.05 2.24", "C -1.13 0.26 2.27", "C 1.15 0.42 2.24", "H 1.51 -1.78 2.20", "H -1.17 -1.97 2.24", "H -2.18 0.51 2.28", "H -0.12 2.25 2.27", "H 2.15 0.83 2.23", "C -2.73 1.28 -0.43", "N -1.88 0.17 -0.80", "H -3.22 1.71 -1.31", "H -3.53 0.97 0.26", "H -2.16 2.08 0.06", "H -3.26 -0.55 -2.22", "H -3.36 -1.34 -0.64", "H -2.01 -1.71 -1.74", "C 2.12 -1.82 -1.40", "C 0.28 -3.00 -0.45", "H 2.85 -2.20 -0.66", "H 2.12 -2.52 -2.25", "H 2.48 -0.85 -1.77", "H 0.22 -3.66 -1.33", "H 0.93 -3.50 0.29", "H -0.72 -2.92 -0.02", "C 0.48 2.76 -1.37", "N 1.05 1.55 -0.82", "C 2.45 1.77 -0.48", "H 1.06 3.11 -2.24", "H 0.46 3.58 -0.64", "H -0.54 2.59 -1.72", "H 3.02 2.08 -1.37", "H 2.57 2.56 0.28", "H 2.91 0.86 -0.09", "H 1.64 0.92 -2.97", "H -1.63 1.00 -2.97", "H -0.06 -1.88 -2.97", "H -0.44 4.23 -3.72", "H 3.84 -1.73 -3.72", "H -3.46 -2.46 -3.71", "H 3.10 1.34 -3.69", "H -2.73 2.05 -3.69", "H 1.92 -1.97 -4.64", "H 0.72 2.68 -4.64", "H -0.43 -3.36 -3.69", "H -2.71 -0.68 -4.64", "N -2.07 1.30 -3.83", "N -0.12 -2.41 -3.84", "N 2.12 1.14 -3.84", "N 4.51 -2.49 -3.83", "N -0.12 5.18 -3.83", "N -4.45 -2.66 -3.83", "H -0.21 5.71 -2.97", "H 5.01 -2.67 -2.97", "H -4.86 -3.00 -2.97", "N -0.04 2.74 -5.31", "N 2.35 -1.34 -5.31", "N -2.37 -1.37 -5.31"]}, "run_times": ["the ground state of a slab in VASP, in PBEsol and then r²SCAN and then HSE06, with its answer to a field (197 atoms): 2,293 s on 16 vCPUs (AMD EPYC).", "a core hole of a slab in VASP, in PBEsol and then r²SCAN and then HSE06, 4 runs (197 atoms): 1,017 to 2,302 s each on 16 vCPUs (AMD EPYC, Intel Xeon)."]}